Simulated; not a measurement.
{"series": "Knocking Hf, kicked with any ligands of its own, off a rearranged form of amorphous HfO₂ with F, along the normal, after a modification (2 in the cell, or 1.7 per nm²)", "what_changes": "the modifier, and with it the site", "about": "These values are gathered from the members' own records, and the series may have further members that aren't given here. A pair of members is compared in the methods that have both. The methods disagree on it if two put it in opposite orders, each by more than any stated margin, and it's otherwise too close to tell if one is within that margin. Signs are counted likewise. A percentage is null where the mean size is within the margin. Agreement between methods doesn't show that they're right.", "quantities": [{"quantity": "the least kick that takes it off, in eV", "methods_and_checks": ["Molecular dynamics in r²SCAN in VASP, on few k-points, with each threshold found to within 3%. Where surfaces are compared, each has one site, chosen for its few bonds to the host, and beside a foreign atom if any is. It needn't be the easiest site. A group's atoms all get the same velocity, and the threshold for a recoil of just one of them could be quite different. A sample was searched again in other functionals. Three thresholds in r²SCAN were checked against electron-beam damage. A threshold's largest part is the energy to free an atom, which was checked by 24 elements' cohesive energies, without zero-point or spin–orbit terms. In r²SCAN those are a mean of 0.36 eV (6%) off, and the differences between elements 0.51 eV (25%), of which 94% have the right sign. The three thresholds meet the marks that were set beforehand, and those differences miss theirs, of 20%. Neither check has a surface of this sort, so it's unchecked."], "members": [{"member": "O replaced by 2 F: HfF from atom 63, with 7 bonds to F and O", "note": "HfF₄ leaves. After a weaker kick it comes back while moving fast sideways, and might then bounce off. Its own record lists doubts.", "r²SCAN": 10.0}, {"member": "added HF: HfF from atom 63, with 5 bonds to F and O", "note": "HfF₄ leaves. Its own record lists doubts.", "r²SCAN": 11.7}]}, {"quantity": "the frozen removal energy, in eV", "methods_and_checks": ["In VASP, on few k-points. The energy to take the kicked atoms far away with every atom frozen, theirs and the slab's, as single points on the r²SCAN structure. The slab and the free atoms are each neutral, and each the lowest that a few starting spins led to. The other methods start from r²SCAN's electronic states, and only rVV10 has long-range dispersion. Nothing relaxes, so it's more than a desorption energy. It can't be measured."], "members": [{"member": "O replaced by 2 F: HfF from atom 63, with 7 bonds to F and O", "note": "Its own record lists doubts.", "r²SCAN": 21.89, "r²SCAN+rVV10": 22.19, "PBEsol": 20.97, "RPBE": 18.92, "HSE06": 22.55}, {"member": "added HF: HfF from atom 63, with 5 bonds to F and O", "note": "Its own record lists doubts.", "r²SCAN": 20.3, "r²SCAN+rVV10": 20.59, "PBEsol": 19.67, "RPBE": 17.7, "HSE06": 20.8}], "agreement": {"margin": 0.1, "all methods": {"on_each_member's_sign": {"agree": 2, "disagree": 0}, "on_each_pair's_order": {"agree": 1, "disagree": 0}}, "r²SCAN+rVV10 against r²SCAN": {"on_each_member's_sign": {"agree": 2, "disagree": 0}, "on_each_pair's_order": {"agree": 1, "disagree": 0}, "mean_difference": 0.295, "mean_absolute_difference_as_percent_of_the_mean_size": 1.4, "mean_absolute_difference_in_changes_between_members_as_percent_of_their_mean_size": 0.6}, "PBEsol against r²SCAN": {"on_each_member's_sign": {"agree": 2, "disagree": 0}, "on_each_pair's_order": {"agree": 1, "disagree": 0}, "mean_difference": -0.775, "mean_absolute_difference_as_percent_of_the_mean_size": 3.7, "mean_absolute_difference_in_changes_between_members_as_percent_of_their_mean_size": 18.2}, "RPBE against r²SCAN": {"on_each_member's_sign": {"agree": 2, "disagree": 0}, "on_each_pair's_order": {"agree": 1, "disagree": 0}, "mean_difference": -2.79, "mean_absolute_difference_as_percent_of_the_mean_size": 13.2, "mean_absolute_difference_in_changes_between_members_as_percent_of_their_mean_size": 23.3}, "HSE06 against r²SCAN": {"on_each_member's_sign": {"agree": 2, "disagree": 0}, "on_each_pair's_order": {"agree": 1, "disagree": 0}, "mean_difference": 0.58, "mean_absolute_difference_as_percent_of_the_mean_size": 2.7, "mean_absolute_difference_in_changes_between_members_as_percent_of_their_mean_size": 10.1}}}]}